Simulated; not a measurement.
{"formula": "Cd", "space_group": "P6_3/mmc", "property": "relaxed structure and ground state", "method": {"name": "rev-vdW-DF2", "program": "VASP 6.6.1", "in_general": "The crystal is relaxed with density functional theory in VASP, a plane-wave PAW code, using rev-vdW-DF2, a nonlocal van der Waals functional, with spin. DFT starts from a learned potential's guess (PET-MAD or PET-OMat) where that lies near the starting structure, and from the starting structure too where the guess goes far. A few collinear magnetic orders are tried wherever a moment survives, and the relaxation keeps the starting symmetry unless such an order lowers it. All this is at 0 K, for perfectly ordered crystals, without zero-point energy, spin–orbit coupling or a Hubbard U. VASP gives the energies, forces and stresses, and our own optimiser moves the atoms and the cell, with the stress corrected for the finite cutoff."}, "values": {"volume_Å3_per_atom": 21.84, "density_g_per_cm3": 8.55, "formation_energy_eV_per_atom": 0.0, "band_gap_eV": 0.0, "magnetic_order": "none"}, "structure": {"cell": {"a": 2.994, "c": 5.627}, "sites": [["Cd", "2c", "1/3", "2/3", 0.25]], "relaxed_in": "rev-vdW-DF2", "starting_structure": "a measured one from the Crystallography Open Database", "before_relaxation": {"space_group": "P6_3/mmc", "cell": {"a": 2.979, "c": 5.618}, "sites": [["Cd", "2c", "1/3", "2/3", 0.25]]}}, "measured": ["Measured at an unlisted temperature: a = 2.979 Å and c = 5.618 Å (Wyckoff, Crystal Structures, volume 1, 1963; COD 9008490). The relaxed volume is 1.2% larger."], "notes_on_the_results": {"notes": ["Relaxed Cd: space group P6_3/mmc, 2 atoms in the primitive cell, 21.84 Å³ per atom, 8.55 g/cm³", "Neighbours: Cd has 12 Cd (6 at 2.99 and 6 at 3.30 Å) [anticuboctahedron].", "Formation energy: 0.000 eV per atom, from hcp Cd (space group P6_3/mmc).", "Magnetism: no moments. No lower state came from starting with parallel spins.", "Band gap (rev-vdW-DF2): none, so it is a metal. The density of states at the Fermi level, averaged over about 0.1 eV, is 0.25 per eV per atom."]}, "run_times": {"this_calculation": ["VASP, rev-vdW-DF2 single point, 3 runs (2 atoms, light settings): from 12 s (1,183 k-points) to 18 s (1,183 k-points, spin-polarised) on 16 vCPUs, summing to 44 s.", "The learned potential PET-OMat, finite-difference Hessian to precondition DFT's relaxation, 3 runs (2 atoms): 7 to 8 s each on 4 vCPUs (Intel Xeon), summing to 22 s.", "VASP, rev-vdW-DF2 relaxation, 3 runs (2 atoms): from 64 s (1,352 k-points, 4 steps) to 96 s (3,000 k-points, 3 steps) on 16 vCPUs, summing to 4.3 min.", "VASP, rev-vdW-DF2 single point with band energies (2 atoms, 1,183 k-points, bands at 216 k-points): 41 s on 16 vCPUs (AMD EPYC).", "Together these used 92 vCPU-minutes."]}}